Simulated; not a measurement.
{"material": "amorphous Al₀.₈Hf₀.₂O₁.₆ on Si", "family": "amorphous insulators on silicon, germanium and other cubic channels", "design": {"channel": "Si", "host": "Al", "guest": "Hf", "share": 0.2, "nitrogen": 0}, "what": "one periodic stack of amorphous Al₀.₈Hf₀.₂O₁.₆ and Si(001), with two interfaces", "formula": "Al40Hf10O96Si88", "method": "A stack is periodic, with two abrupt interfaces on Si(001), and has no native oxide, interlayer, hydrogen or fixed charge. The insulator has just enough extra anions to take the electrons of the faces' cut bonds. The insulator was melted and quenched between the faces by the learned potential PET-MAD, with every mass set to 25 u, under restraints that keep the channel whole, its back bonds free of anions, the anions apart and the film unpolarised. Then r²SCAN relaxed it for up to about eight steps at one k-point, with the channel's inner planes held, and lined up the two sides by the potentials at their atoms. The insulator's edges are medians over 6 cells of the glass alone, which PET-MAD quenched and r²SCAN relaxed. They are from PBE0 with 1/ε∞ of exact exchange, in one snapshot of PET-MAD's zero-point and 300 K vibrations. The channel's edges are HSE06's at r²SCAN's lattice, with the valence edge raised as spin–orbit coupling raises r²SCAN's. The code is our DFT code, but for the channel's lattice and spin–orbit shift and the glass's ε∞, which are VASP's.", "check_against_measurements": {"summary": "This method failed its check, against internal photoemission from one group on 12 channels and photoemission from seven groups on silicon. Between channels, a change in the insulator's conduction edge over the channel's valence edge was 0.68 eV off (root mean square), where 0.5 was allowed and predicting no change gives 0.70. A change of insulator was 0.69 eV off for electrons, against 0.64, and 0.87 for holes, against 0.92. Without silica, both were about twice as far off as predicting no change. Against internal photoemission, the conduction edges of insulators other than silica lay 0.5 eV too low on silicon, on average, and 0.5 eV too high on germanium. Barriers for holes were 0.7 eV too high on average, and Al₂O₃'s and HfO₂'s on silicon 0.9 to 2.3 eV too high. Nine of the alloy channels weren't compared, SiGe among them. The channel's gap, which the barrier for electrons subtracts, is unchecked, as are the density, the permittivity and the bonds.", "properties": {}}, "caveats": ["The potential feels no long-range field, and it sets where the ions near the interface end up, and so the interface's dipole. Melting eight pairs again in r²SCAN moved their mean barriers by up to 0.7 eV, and the standard errors leave that out.", "A stack has a gap if r²SCAN gives it over 0.3 eV at its one k-point. The others are averaged in, and the mean is unsound if they are the majority.", "By our own rule, a cell is partly crystallised if its cations' strongest Bragg peak is over half a perfect crystal's. Glassy ones have 0.15 to 0.4 of it, and some lie between.", "The hybrid's gaps of these glasses can miss those of real films by about 2 eV either way. Silica's is 9.9 eV against a measured 8.9 (Afanas'ev and Stesmans, 2000)."], "why_null": "On silicon, melts by this potential put the conduction edges of Al₂O₃, AlN and ZrO₂ 0.9 to 1.7 eV below those from internal photoemission, so such melts' barriers are left null where the cations are mostly Al or mostly Zr.", "against_photoemission": "This very pair wasn't compared. In the check's Al₂O₃ on Si, the insulator's conduction edge over the channel's valence edge is 1.37 eV below the median of 4 series of measurements (whose values span 0.6 eV), and the barrier for holes is 1.87 eV above the median of 6 series of measurements (whose values span 1.0 eV). This design may miss by another amount.", "this_stack": {"electron_barrier_ev": null, "hole_barrier_ev": null, "r2scan_gap_at_one_k_point_ev": 0.719}, "mean_of_all_stacks": {"electron_barrier_ev": null, "hole_barrier_ev": null, "percent_with_a_gap": 100.0}, "partly_crystallised": false, "strongest_bragg_peak_of_the_cations": 0.219, "mean_atom_of_the_channel_faces": {"bonds_to_insulator_anions": 1.938, "bonds_to_insulator_cations": 0.0, "bonds_along_the_face": 0.0, "share_with_under_four_bonds": 0.062}, "largest_force_left_ev_angstrom": 0.095, "quench_ps": 14.1, "structure_from_learned_potential": {"lattice_angstrom": [[10.88, 0.0, 0.0], [0.0, 10.88, 0.0], [0.0, 0.0, 31.191]], "sites_fractional": [["Si", 0.0281, 0.0158, 0.4426], ["Si", 0.2251, 0.2379, 0.441], ["Si", 0.0198, 0.5185, 0.4397], ["Si", 0.225, 0.7294, 0.438], ["Si", 0.5277, 0.0265, 0.4379], ["Si", 0.7253, 0.2289, 0.4202], ["Si", 0.5153, 0.5254, 0.4343], ["Si", 0.7275, 0.7318, 0.4342], ["Si", 0.1249, 0.3776, 0.3944], ["Si", 0.3729, 0.1287, 0.3976], ["Si", 0.1234, 0.8749, 0.3944], ["Si", 0.3689, 0.628, 0.3928], ["Si", 0.6192, 0.3858, 0.3889], ["Si", 0.8875, 0.1184, 0.3939], ["Si", 0.6236, 0.8792, 0.3928], ["Si", 0.8787, 0.6261, 0.3947], ["Si", 0.002, 0.253, 0.3497], ["Si", 0.2524, 0.0007, 0.3512], ["Si", 0.9989, 0.752, 0.3497], ["Si", 0.2498, 0.4983, 0.3493], ["Si", 0.4946, 0.2474, 0.3495], ["Si", 0.7521, 0.9997, 0.3494], ["Si", 0.4975, 0.7528, 0.3494], ["Si", 0.756, 0.504, 0.3485], ["Si", 0.125, 0.125, 0.3052], ["Si", 0.375, 0.375, 0.3052], ["Si", 0.125, 0.625, 0.3052], ["Si", 0.375, 0.875, 0.3052], ["Si", 0.625, 0.125, 0.3052], ["Si", 0.875, 0.375, 0.3052], ["Si", 0.625, 0.625, 0.3052], ["Si", 0.875, 0.875, 0.3052], ["Si", 0.0, 0.0, 0.2616], ["Si", 0.25, 0.25, 0.2616], ["Si", 0.0, 0.5, 0.2616], ["Si", 0.25, 0.75, 0.2616], ["Si", 0.5, 0.0, 0.2616], ["Si", 0.75, 0.25, 0.2616], ["Si", 0.5, 0.5, 0.2616], ["Si", 0.75, 0.75, 0.2616], ["Si", 0.125, 0.375, 0.218], ["Si", 0.375, 0.125, 0.218], ["Si", 0.125, 0.875, 0.218], ["Si", 0.375, 0.625, 0.218], ["Si", 0.625, 0.375, 0.218], ["Si", 0.875, 0.125, 0.218], ["Si", 0.625, 0.875, 0.218], ["Si", 0.875, 0.625, 0.218], ["Si", 0.0, 0.25, 0.1744], ["Si", 0.25, 0.0, 0.1744], ["Si", 0.0, 0.75, 0.1744], ["Si", 0.25, 0.5, 0.1744], ["Si", 0.5, 0.25, 0.1744], ["Si", 0.75, 0.0, 0.1744], ["Si", 0.5, 0.75, 0.1744], ["Si", 0.75, 0.5, 0.1744], ["Si", 0.125, 0.125, 0.1308], ["Si", 0.375, 0.375, 0.1308], ["Si", 0.125, 0.625, 0.1308], ["Si", 0.375, 0.875, 0.1308], ["Si", 0.625, 0.125, 0.1308], ["Si", 0.875, 0.375, 0.1308], ["Si", 0.625, 0.625, 0.1308], ["Si", 0.875, 0.875, 0.1308], ["Si", 0.9985, 0.0026, 0.087], ["Si", 0.2493, 0.251, 0.0884], ["Si", 0.9978, 0.5016, 0.0858], ["Si", 0.2535, 0.748, 0.0863], ["Si", 0.5045, 0.9966, 0.0864], ["Si", 0.7488, 0.2511, 0.085], ["Si", 0.4988, 0.5004, 0.0871], ["Si", 0.7527, 0.7474, 0.0857], ["Si", 0.1272, 0.3776, 0.0443], ["Si", 0.3793, 0.1276, 0.0465], ["Si", 0.127, 0.8748, 0.0449], ["Si", 0.3801, 0.6257, 0.0412], ["Si", 0.618, 0.3752, 0.042], ["Si", 0.8756, 0.1274, 0.041], ["Si", 0.6293, 0.8733, 0.041], ["Si", 0.8737, 0.6206, 0.0389], ["Si", 0.0259, 0.2357, 0.0], ["Si", 0.233, 0.0264, 0.006], ["Si", 0.9894, 0.7697, 1.0], ["Si", 0.2737, 0.4759, 0.0007], ["Si", 0.4736, 0.2644, 0.9985], ["Si", 0.7785, 0.9749, 0.998], ["Si", 0.5214, 0.7342, 0.9962], ["Si", 0.7173, 0.5168, 0.9968], ["O", 0.8645, 0.4454, 0.7889], ["Al", 0.1886, 0.7235, 0.8215], ["Al", 0.3509, 0.9182, 0.6665], ["O", 0.1334, 0.1316, 0.9938], ["Al", 0.127, 0.4962, 0.6042], ["Al", 0.763, 0.3525, 0.9098], ["Al", 0.4085, 0.3959, 0.6178], ["O", 0.8998, 0.3031, 0.5641], ["O", 0.0236, 0.0542, 0.9153], ["O", 0.2775, 0.2295, 0.5755], ["O", 0.7592, 0.4355, 0.9565], ["O", 0.4582, 0.8019, 0.9548], ["Hf", 0.6955, 0.2673, 0.5838], ["O", 0.6203, 0.1234, 0.5581], ["O", 0.9867, 0.9604, 0.4878], ["O", 0.471, 0.4708, 0.4788], ["Al", 0.5783, 0.6794, 0.7275], ["O", 0.9092, 0.7574, 0.7264], ["Al", 0.3828, 0.9567, 0.838], ["O", 0.7622, 0.909, 0.6711], ["O", 0.4612, 0.2604, 0.8655], ["Al", 0.5323, 0.4044, 0.8468], ["Al", 0.7744, 0.7564, 0.6546], ["Al", 0.5266, 0.4791, 0.5309], ["O", 0.0276, 0.4347, 0.6441], ["O", 0.707, 0.2028, 0.9006], ["Al", 0.5265, 0.007, 0.54], ["Al", 0.4777, 0.1815, 0.6651], ["Al", 0.2124, 0.4465, 0.7659], ["Hf", 0.1807, 0.3218, 0.6759], ["O", 0.963, 0.02, 0.7049], ["O", 0.1234, 0.6243, 0.4534], ["O", 0.215, 0.1546, 0.8807], ["O", 0.0459, 0.0701, 0.5705], ["O", 0.7683, 0.0265, 0.7513], ["O", 0.9609, 0.449, 0.4804], ["Al", 0.9561, 0.6909, 0.5886], ["O", 0.5029, 0.5378, 0.6261], ["O", 0.8947, 0.5756, 0.5573], ["O", 0.187, 0.368, 0.8622], ["O", 0.3297, 0.0904, 0.8077], ["O", 0.2761, 0.9911, 0.9557], ["Al", 0.3997, 0.9214, 0.9255], ["Hf", 0.4618, 0.3613, 0.7443], ["O", 0.0557, 0.738, 0.9539], ["O", 0.1576, 0.8673, 0.5557], ["O", 0.2139, 0.9065, 0.6359], ["O", 0.7505, 0.0364, 0.8323], ["O", 0.2097, 0.567, 0.8023], ["Al", 0.3305, 0.0984, 0.7496], ["O", 0.7418, 0.0174, 0.9505], ["O", 0.4554, 0.1816, 0.728], ["O", 0.6183, 0.094, 0.6774], ["Hf", 0.2335, 0.0683, 0.5953], ["Al", 0.879, 0.1047, 0.8047], ["Al", 0.4243, 0.8402, 0.7623], ["O", 0.3924, 0.4302, 0.5598], ["O", 0.922, 0.6961, 0.6448], ["O", 0.3104, 0.824, 0.8048], ["O", 0.5757, 0.6293, 0.5451], ["O", 0.9944, 0.9943, 0.7842], ["O", 0.8421, 0.6294, 0.8365], ["O", 0.5902, 0.8489, 0.7347], ["Al", 0.3013, 0.6271, 0.6972], ["Al", 0.826, 0.4714, 0.8434], ["Al", 0.9958, 0.6551, 0.694], ["O", 0.3717, 0.3701, 0.9858], ["Al", 0.6773, 0.941, 0.792], ["O", 0.1264, 0.1267, 0.4511], ["O", 0.1471, 0.6541, 0.7044], ["O", 0.6236, 0.6259, 0.443], ["O", 0.8363, 0.157, 0.6245], ["Al", 0.6086, 0.9332, 0.6856], ["O", 0.902, 0.8251, 0.5627], ["O", 0.8677, 0.8664, 0.8837], ["O", 0.1125, 0.6556, 0.5982], ["O", 0.9994, 0.2846, 0.9517], ["O", 0.9529, 0.2132, 0.77], ["O", 0.9324, 0.1666, 0.8537], ["O", 0.5171, 0.9202, 0.8045], ["Hf", 0.7205, 0.7465, 0.5417], ["O", 0.2875, 0.7988, 0.4781], ["O", 0.562, 0.3749, 0.7934], ["O", 0.3628, 0.9924, 0.5528], ["O", 0.0926, 0.3859, 0.734], ["O", 0.7668, 0.7795, 0.4813], ["O", 0.9085, 0.3916, 0.8828], ["O", 0.6332, 0.1367, 0.4445], ["Al", 0.0124, 0.9322, 0.542], ["O", 0.1032, 0.2013, 0.636], ["Al", 0.5464, 0.1642, 0.9021], ["O", 0.8028, 0.8248, 0.7925], ["O", 0.2003, 0.6493, 0.8762], ["O", 0.2556, 0.457, 0.6329], ["Al", 0.9762, 0.1936, 0.5976], ["O", 0.5089, 0.192, 0.9556], ["O", 0.5034, 0.8636, 0.6508], ["O", 0.8992, 0.5252, 0.7121], ["O", 0.6556, 0.6214, 0.7704], ["O", 0.499, 0.9812, 0.4852], ["O", 0.6826, 0.4332, 0.8677], ["O", 0.5888, 0.8643, 0.5569], ["Al", 0.2631, 0.3474, 0.5385], ["Hf", 0.5044, 0.717, 0.604], ["Al", 0.1782, 0.0185, 0.9078], ["O", 0.3051, 0.3292, 0.7895], ["O", 0.6219, 0.6281, 0.9816], ["Al", 0.8985, 0.7822, 0.8396], ["O", 0.3334, 0.7099, 0.6488], ["O", 0.4834, 0.0138, 0.8887], ["O", 0.3617, 0.3004, 0.6678], ["O", 0.6716, 0.6554, 0.6824], ["Al", 0.6299, 0.5047, 0.6587], ["O", 0.3135, 0.477, 0.7227], ["O", 0.3524, 0.7472, 0.5685], ["O", 0.5713, 0.451, 0.7062], ["Al", 0.2648, 0.5082, 0.8539], ["O", 0.2809, 0.907, 0.8832], ["O", 0.8845, 0.8709, 0.9896], ["O", 0.7008, 0.721, 0.6071], ["O", 0.7524, 0.4306, 0.6344], ["Hf", 0.8394, 0.0372, 0.8959], ["O", 0.218, 0.5283, 0.9558], ["O", 0.6509, 0.3851, 0.5415], ["Al", 0.8805, 0.4214, 0.6662], ["Al", 0.3075, 0.2387, 0.841], ["Al", 0.9548, 0.4366, 0.5362], ["Al", 0.9337, 0.3604, 0.7472], ["Hf", 0.8274, 0.6302, 0.7701], ["O", 0.417, 0.6954, 0.7323], ["O", 0.1914, 0.1533, 0.7266], ["Hf", 0.0506, 0.2575, 0.8909], ["O", 0.4193, 0.5094, 0.8578], ["O", 0.3552, 0.9467, 0.7246], ["O", 0.262, 0.2999, 0.4858], ["Hf", 0.8091, 0.1072, 0.6846], ["O", 0.3712, 0.0705, 0.6446], ["O", 0.8653, 0.2891, 0.6995], ["O", 0.0387, 0.762, 0.8154], ["Al", 0.1571, 0.6469, 0.9289], ["Al", 0.8962, 0.9092, 0.748], ["Al", 0.0492, 0.101, 0.7445], ["O", 0.1194, 0.4269, 0.5533], ["Al", 0.2268, 0.7676, 0.6063], ["Al", 0.3018, 0.8544, 0.5291], ["O", 0.5422, 0.2872, 0.6238]]}, "structure_after_r2scan": {"lattice_angstrom": [[10.88, 0.0, 0.0], [0.0, 10.88, 0.0], [0.0, 0.0, 31.191]], "sites_fractional": [["Si", 0.0272, 0.0149, 0.4414], ["Si", 0.2232, 0.236, 0.4393], ["Si", 0.0175, 0.5161, 0.4389], ["Si", 0.2236, 0.7247, 0.4379], ["Si", 0.5257, 0.0257, 0.4371], ["Si", 0.7232, 0.2237, 0.4187], ["Si", 0.5163, 0.522, 0.4338], ["Si", 0.7256, 0.73, 0.4337], ["Si", 0.1229, 0.3762, 0.394], ["Si", 0.3723, 0.1286, 0.3971], ["Si", 0.124, 0.8728, 0.3948], ["Si", 0.3691, 0.6254, 0.3932], ["Si", 0.6207, 0.3843, 0.3884], ["Si", 0.8884, 0.1173, 0.3933], ["Si", 0.622, 0.8775, 0.3929], ["Si", 0.8778, 0.6261, 0.3947], ["Si", 0.0013, 0.2524, 0.3489], ["Si", 0.2516, 0.9996, 0.3509], ["Si", 0.999, 0.7516, 0.3496], ["Si", 0.2492, 0.4977, 0.3491], ["Si", 0.4946, 0.2464, 0.349], ["Si", 0.7503, 0.9984, 0.3492], ["Si", 0.4963, 0.7509, 0.3493], ["Si", 0.7563, 0.504, 0.3481], ["Si", 0.125, 0.125, 0.3052], ["Si", 0.375, 0.375, 0.3052], ["Si", 0.125, 0.625, 0.3052], ["Si", 0.375, 0.875, 0.3052], ["Si", 0.625, 0.125, 0.3052], ["Si", 0.875, 0.375, 0.3052], ["Si", 0.625, 0.625, 0.3052], ["Si", 0.875, 0.875, 0.3052], ["Si", 0.0, 0.0, 0.2616], ["Si", 0.25, 0.25, 0.2616], ["Si", 0.0, 0.5, 0.2616], ["Si", 0.25, 0.75, 0.2616], ["Si", 0.5, 0.0, 0.2616], ["Si", 0.75, 0.25, 0.2616], ["Si", 0.5, 0.5, 0.2616], ["Si", 0.75, 0.75, 0.2616], ["Si", 0.125, 0.375, 0.218], ["Si", 0.375, 0.125, 0.218], ["Si", 0.125, 0.875, 0.218], ["Si", 0.375, 0.625, 0.218], ["Si", 0.625, 0.375, 0.218], ["Si", 0.875, 0.125, 0.218], ["Si", 0.625, 0.875, 0.218], ["Si", 0.875, 0.625, 0.218], ["Si", 0.0, 0.25, 0.1744], ["Si", 0.25, 0.0, 0.1744], ["Si", 0.0, 0.75, 0.1744], ["Si", 0.25, 0.5, 0.1744], ["Si", 0.5, 0.25, 0.1744], ["Si", 0.75, 0.0, 0.1744], ["Si", 0.5, 0.75, 0.1744], ["Si", 0.75, 0.5, 0.1744], ["Si", 0.125, 0.125, 0.1308], ["Si", 0.375, 0.375, 0.1308], ["Si", 0.125, 0.625, 0.1308], ["Si", 0.375, 0.875, 0.1308], ["Si", 0.625, 0.125, 0.1308], ["Si", 0.875, 0.375, 0.1308], ["Si", 0.625, 0.625, 0.1308], ["Si", 0.875, 0.875, 0.1308], ["Si", 0.999, 0.002, 0.0874], ["Si", 0.2498, 0.2499, 0.0886], ["Si", 0.9971, 0.5019, 0.0861], ["Si", 0.253, 0.7478, 0.0867], ["Si", 0.5048, 0.9959, 0.0868], ["Si", 0.7486, 0.2509, 0.0855], ["Si", 0.4992, 0.4994, 0.0872], ["Si", 0.7529, 0.7465, 0.0856], ["Si", 0.1258, 0.3763, 0.0451], ["Si", 0.3791, 0.1249, 0.0464], ["Si", 0.1261, 0.8736, 0.0451], ["Si", 0.3783, 0.6252, 0.0418], ["Si", 0.6177, 0.3726, 0.042], ["Si", 0.8749, 0.1259, 0.0417], ["Si", 0.6278, 0.8721, 0.0414], ["Si", 0.8727, 0.6185, 0.0384], ["Si", 0.0254, 0.2333, 0.0016], ["Si", 0.2309, 0.0252, 0.0065], ["Si", 0.9882, 0.7694, 0.0004], ["Si", 0.2726, 0.474, 0.0022], ["Si", 0.4719, 0.2628, 0.999], ["Si", 0.7782, 0.9732, 0.9996], ["Si", 0.5199, 0.7322, 0.9972], ["Si", 0.7147, 0.5151, 0.9969], ["O", 0.8587, 0.4438, 0.7889], ["Al", 0.1916, 0.7251, 0.825], ["Al", 0.3443, 0.9241, 0.6673], ["O", 0.1343, 0.1321, 0.9932], ["Al", 0.1164, 0.4888, 0.6028], ["Al", 0.7594, 0.3508, 0.9093], ["Al", 0.4038, 0.3915, 0.6174], ["O", 0.8926, 0.2983, 0.5643], ["O", 0.021, 0.0481, 0.917], ["O", 0.2543, 0.2126, 0.5706], ["O", 0.7527, 0.4359, 0.9553], ["O", 0.457, 0.7998, 0.9555], ["Hf", 0.6889, 0.2619, 0.5839], ["O", 0.6169, 0.1175, 0.5581], ["O", 0.9801, 0.9621, 0.4866], ["O", 0.4701, 0.4647, 0.4778], ["Al", 0.5646, 0.6525, 0.7266], ["O", 0.9055, 0.7558, 0.7273], ["Al", 0.383, 0.9541, 0.8381], ["O", 0.7526, 0.9042, 0.6693], ["O", 0.4592, 0.2571, 0.8646], ["Al", 0.5324, 0.3983, 0.844], ["Al", 0.7669, 0.7531, 0.6528], ["Al", 0.5189, 0.4714, 0.5304], ["O", 0.0194, 0.4328, 0.6447], ["O", 0.704, 0.2008, 0.9002], ["Al", 0.5222, 0.002, 0.5394], ["Al", 0.4677, 0.1761, 0.6648], ["Al", 0.2, 0.4447, 0.7669], ["Hf", 0.1738, 0.3195, 0.6757], ["O", 0.9532, 0.018, 0.7043], ["O", 0.1213, 0.6205, 0.4537], ["O", 0.2116, 0.1513, 0.8815], ["O", 0.0286, 0.0613, 0.5727], ["O", 0.7546, 0.015, 0.7486], ["O", 0.9546, 0.4468, 0.4794], ["Al", 0.9499, 0.6861, 0.5877], ["O", 0.5018, 0.5289, 0.6232], ["O", 0.8895, 0.5666, 0.5583], ["O", 0.1876, 0.3656, 0.8632], ["O", 0.3256, 0.0885, 0.8084], ["O", 0.2735, 0.987, 0.956], ["Al", 0.397, 0.9178, 0.9258], ["Hf", 0.447, 0.3586, 0.7435], ["O", 0.057, 0.7372, 0.9547], ["O", 0.153, 0.8779, 0.5543], ["O", 0.2125, 0.8917, 0.6368], ["O", 0.7525, 0.0391, 0.8316], ["O", 0.2006, 0.5662, 0.8036], ["Al", 0.325, 0.0942, 0.7504], ["O", 0.7402, 0.0198, 0.9524], ["O", 0.4475, 0.1795, 0.7283], ["O", 0.6047, 0.0845, 0.6779], ["Hf", 0.2206, 0.0529, 0.5925], ["Al", 0.8849, 0.1041, 0.8077], ["Al", 0.4266, 0.8345, 0.762], ["O", 0.386, 0.4156, 0.5592], ["O", 0.9152, 0.6948, 0.644], ["O", 0.3144, 0.82, 0.8059], ["O", 0.5657, 0.6232, 0.5443], ["O", 0.9881, 0.9918, 0.7833], ["O", 0.847, 0.6274, 0.8362], ["O", 0.5795, 0.8326, 0.7335], ["Al", 0.292, 0.6239, 0.6989], ["Al", 0.8265, 0.4703, 0.8435], ["Al", 0.9865, 0.6535, 0.6934], ["O", 0.3707, 0.3692, 0.9868], ["Al", 0.6766, 0.9411, 0.7935], ["O", 0.1266, 0.1242, 0.4513], ["O", 0.138, 0.6553, 0.7031], ["O", 0.6235, 0.6229, 0.4443], ["O", 0.8255, 0.1561, 0.6255], ["Al", 0.5992, 0.9217, 0.6865], ["O", 0.8968, 0.8182, 0.561], ["O", 0.8514, 0.8645, 0.8848], ["O", 0.1065, 0.6497, 0.5972], ["O", 0.9955, 0.2828, 0.9531], ["O", 0.9475, 0.21, 0.7707], ["O", 0.9365, 0.1641, 0.8559], ["O", 0.5171, 0.9218, 0.8041], ["Hf", 0.7117, 0.7394, 0.54], ["O", 0.2848, 0.7911, 0.4789], ["O", 0.5569, 0.3644, 0.7902], ["O", 0.3619, 0.9842, 0.5539], ["O", 0.0821, 0.3818, 0.7345], ["O", 0.7647, 0.7779, 0.481], ["O", 0.9067, 0.3894, 0.883], ["O", 0.633, 0.1344, 0.4447], ["Al", 0.0027, 0.9293, 0.5404], ["O", 0.0919, 0.1995, 0.6374], ["Al", 0.5432, 0.162, 0.9022], ["O", 0.8008, 0.8227, 0.7939], ["O", 0.2082, 0.6459, 0.8782], ["O", 0.2457, 0.4416, 0.6296], ["Al", 0.9668, 0.1889, 0.5985], ["O", 0.5052, 0.1931, 0.9552], ["O", 0.49, 0.8593, 0.6504], ["O", 0.8908, 0.5235, 0.7119], ["O", 0.6491, 0.6183, 0.7719], ["O", 0.4943, 0.9818, 0.4846], ["O", 0.6815, 0.4291, 0.8656], ["O", 0.5821, 0.8579, 0.5557], ["Al", 0.2536, 0.3389, 0.537], ["Hf", 0.4978, 0.7107, 0.603], ["Al", 0.1753, 0.0137, 0.9082], ["O", 0.2986, 0.3286, 0.7894], ["O", 0.6192, 0.6261, 0.9818], ["Al", 0.8968, 0.7821, 0.8415], ["O", 0.3314, 0.6833, 0.648], ["O", 0.4811, 0.0112, 0.8891], ["O", 0.3599, 0.3031, 0.6697], ["O", 0.6684, 0.6531, 0.6818], ["Al", 0.6218, 0.505, 0.6592], ["O", 0.296, 0.4725, 0.7224], ["O", 0.343, 0.7408, 0.5691], ["O", 0.5448, 0.4818, 0.7081], ["Al", 0.2654, 0.5057, 0.854], ["O", 0.2796, 0.905, 0.8832], ["O", 0.8835, 0.87, 0.9891], ["O", 0.6933, 0.7156, 0.6058], ["O", 0.7414, 0.4225, 0.6371], ["Hf", 0.8372, 0.0351, 0.898], ["O", 0.2154, 0.5254, 0.9573], ["O", 0.6454, 0.3816, 0.5424], ["Al", 0.8727, 0.4163, 0.667], ["Al", 0.304, 0.2354, 0.8417], ["Al", 0.9477, 0.4301, 0.5349], ["Al", 0.9241, 0.3562, 0.7477], ["Hf", 0.819, 0.6295, 0.77], ["O", 0.4045, 0.6883, 0.7342], ["O", 0.1858, 0.1489, 0.7272], ["Hf", 0.051, 0.2575, 0.8932], ["O", 0.4201, 0.5044, 0.8541], ["O", 0.3513, 0.9444, 0.7254], ["O", 0.2587, 0.3023, 0.4835], ["Hf", 0.7954, 0.1007, 0.6849], ["O", 0.3554, 0.0721, 0.6444], ["O", 0.8532, 0.2851, 0.701], ["O", 0.0455, 0.7764, 0.8244], ["Al", 0.1592, 0.6457, 0.9303], ["Al", 0.8877, 0.9074, 0.7475], ["Al", 0.0416, 0.0981, 0.7432], ["O", 0.1109, 0.4208, 0.552], ["Al", 0.227, 0.7502, 0.61], ["Al", 0.2965, 0.8491, 0.5295], ["O", 0.535, 0.2792, 0.6241]]}, "definitions": "The barrier for holes is the channel's valence edge less the insulator's, and that for electrons is the insulator's conduction edge less the channel's. By our own rule, the glass's valence edge passes over one filled level for every 20 anions, which in oxides usually puts it 0.2 to 0.7 eV under the highest, and with nitrogen can put it further. Its conduction edge passes over up to as many empty levels that are spread over fewer than ten atoms.", "run_times": ["r²SCAN and HSE06 on the channel's crystal in our DFT code (8 atoms): 26 s on 16 vCPUs (Intel Xeon).", "melt, quench and vibrations of the glass with PET-MAD, 6 runs (117 atoms): 940 to 1,363 s each on 4 vCPUs (Intel Xeon).", "r²SCAN relaxation of the glass in our DFT code, 6 runs (117 atoms): 84 to 136 s each on 16 vCPUs (AMD EPYC).", "levels of the glass in our DFT code, once with HSE06 and twice with dielectric-dependent PBE0, 6 runs (117 atoms): 218 to 411 s each on 16 vCPUs (AMD EPYC).", "melt and quench of the insulator on the channel with PET-MAD, 10 runs (234 atoms): 643 to 3,903 s each on 16 vCPUs (AMD EPYC, Intel Xeon).", "r²SCAN relaxation of the stack in our DFT code, 10 runs (234 atoms): 98 to 256 s each on 16 vCPUs (AMD EPYC, Intel Xeon)."]}